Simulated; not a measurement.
{"formula": "Ca3Ag4Si4", "space_group": "Immm", "property": "optical response and colour of a metal", "method": {"name": "r²SCAN", "program": "dft", "known_error": "In our tests on 21 metals, its reflectance near 633 nm missed the measured one by 4 percentage points in the median, but by 19 to 28 in copper, TiN and AuAl₂, and in an earlier test by 38 in VN."}, "notes": ["The spectrum is that of independent particles, without local fields or spin–orbit coupling. The free electrons' damping isn't calculated, but taken as 0.1 eV. The transitions between bands are smeared by 0.1 eV, and their lifetimes, which would smooth peaks and dips, are left out.", "A reflectance is a flat surface's at normal incidence, and the colour is that of its mirror reflection in daylight. They and ε are means over polarisations. The film is free-standing and has that mean ε, and the sunlight is AM1.5G. The sphere is far smaller than the wavelength, and a value for a range is a mean over photon energy.", "r²SCAN puts the filled d bands of Ag too high, so any transitions from them begin too low, in a true metal by some tenths of an eV.", "The lowest plasmon is taken as the first energy at which ε₁ rises through zero with an ε₂ under 2, or under 5 if that zero is sharp. The strongest peak of energy loss can lie far higher. Over 8 eV ε₁ often grazes zero, so the plasmon can be many eV wide, and another zero could have counted. Its energy hasn't been tested against measurement."], "values": {"unscreened_plasma_energy_of_free_electrons_eV": 4.38, "least_unscreened_plasma_energy_over_polarisations_eV": 4.19, "polarisation_of_plasmon_and_onset": "none, as they are those of the mean ε", "lowest_plasmon_eV": 12.78, "interband_onset_eV": null, "reflectance_percent": {"450 nm": 38, "550 nm": 41, "633 nm": 44, "650 nm": 45}, "permittivity_at_633_nm": {"ε1": -1.7, "ε2": 9.2}, "interband_ε2": {"0.5 eV": 53, "0.75 eV": 27, "1 eV": 20, "1.25 eV": 14, "1.5 eV": 11, "2 eV": 8.9, "3 eV": 7.3, "5 eV": 7.4}, "plasmonic_quality_−ε1/ε2_at_633_nm": 0.19, "colour_CIELAB": {"L*": 71, "a*": 1, "b*": 4, "C*": 4}, "sunlight_absorbed_by_an_opaque_piece_percent": 45, "daylight_through_a_10_nm_film_percent": 46, "width_of_hyperbolic_range_eV": 0.0, "absorption_of_a_small_sphere_in_water_um2_per_um3": {"400 to 700 nm": 24, "700 to 1350 nm": 11}, "mean_interband_ε2_from_800_to_2500_nm": 22}, "structure": {"cell": {"a": 4.177, "b": 4.283, "c": 25.657}, "sites": [["Ca", "2a", 0, 0, 0], ["Ca", "4j", 0.5, 0, 0.3519], ["Ag", "4i", 0, 0, 0.2514], ["Ag", "4j", 0.5, 0, 0.0949], ["Si", "4i", 0, 0, 0.4552], ["Si", "4j", 0.5, 0, 0.1914]], "relaxed_in": "r²SCAN", "starting_structure": "a calculated one from the Alexandria database"}, "ground_state": {"method": "r²SCAN", "program": "dft", "energy_above_hull_meV_per_atom": 79, "magnetic_order": "none"}, "notes_on_the_results": {"notes": ["The free electrons' plasma energy is 4.38 eV (4.4 along a, 4.6 along b and 4.2 along c). The mean ε₁ first rises through zero at 2.35 eV, but with an ε₂ of 7.4 that is too damped to count as a plasmon. The lowest zero that is sharp, or has little loss, is the plasmon at 12.78 eV.", "The mean ε₂ of the transitions between bands is already over 1 at 0.3 eV, the lowest energy that is looked at, so no onset is given. A clear window, in which it stays under 1 just above the plasmon, is looked for only where the plasmon lies under 5 eV.", "At 633 nm, by axis, ε is 1.9 + 6.4i along a, −0.50 + 9.4i along b and −6.6 + 12i along c. Depending on the polarisation, it reflects 30% along a, 42% along b and 59% along c, a contrast of 29 points.", "The absorption of a small sphere of it in water has no strong, clear peak between 0.5 and 5 eV, but rises to 62 μm² per μm³ by 5 eV. The sphere's plasmon needs ε₁ near −3.5 and a small ε₂.", "From 3.27 eV to 5.08 eV, ε₁ is negative for one polarisation and positive for another, and that is the widest of several such stretches. But to count as hyperbolic it has to be larger in size than ε₂ in both, and no such range is 0.05 eV wide. Within that stretch it comes nearest at 4.37 eV, where ε is 1.2 + 8.0i along a, 0.19 + 7.7i along b and −1.1 + 7.5i along c."]}, "run_times": {"this_property": ["r²SCAN single point with independent-particle optics (11 atoms, 256 k-points, 128-point k-mesh for the optics, 145 bands, k·p interpolation between the k-points): 2.2 min on 4 vCPUs (AMD EPYC)."]}}